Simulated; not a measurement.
{"formula": "Ca5Mg2Zn", "space_group": "Pbam", "property": "optical response and colour of a metal", "method": {"name": "r²SCAN", "program": "dft", "known_error": "In our tests on 21 metals, its reflectance near 633 nm missed the measured one by 4 percentage points in the median, but by 19 to 28 in copper, TiN and AuAl₂, and in an earlier test by 38 in VN."}, "notes": ["The spectrum is that of independent particles, without local fields or spin–orbit coupling. The free electrons' damping isn't calculated, but taken as 0.1 eV. The transitions between bands are smeared by 0.1 eV, and their lifetimes, which would smooth peaks and dips, are left out.", "A reflectance is a flat surface's at normal incidence, and the colour is that of its mirror reflection in daylight. They and ε are means over polarisations. The film is free-standing and has that mean ε, and the sunlight is AM1.5G. The sphere is far smaller than the wavelength, and a value for a range is a mean over photon energy.", "The lowest plasmon is taken as the first energy at which ε₁ rises through zero with an ε₂ under 2, or under 5 if that zero is sharp. The strongest peak of energy loss can lie far higher. Over 8 eV ε₁ often grazes zero, so the plasmon can be many eV wide, and another zero could have counted. Its energy hasn't been tested against measurement."], "structure": {"cell": {"a": 7.044, "b": 13.499, "c": 5.458}, "sites": [["Ca", "2a", 0, 0, 0], ["Ca", "4g", 0.1089, 0.2797, 0], ["Ca", "4h", 0.1668, 0.5987, 0.5], ["Mg", "4h", 0.1467, 0.8594, 0.5], ["Zn", "2c", 0, 0.5, 0]], "relaxed_in": "r²SCAN", "starting_structure": "a calculated one from the Alexandria database"}, "values": {"unscreened_plasma_energy_of_free_electrons_eV": 2.82, "least_unscreened_plasma_energy_over_polarisations_eV": 2.76, "polarisation_of_plasmon_and_onset": "none, as they are those of the mean ε", "lowest_plasmon_eV": 9.67, "interband_onset_eV": null, "reflectance_percent": {"450 nm": 62, "550 nm": 70, "633 nm": 74, "650 nm": 74}, "permittivity_at_633_nm": {"ε1": -9.8, "ε2": 6.2}, "interband_ε2": {"0.5 eV": 108, "0.75 eV": 49, "1 eV": 23, "1.25 eV": 13, "1.5 eV": 9.0, "2 eV": 5.8, "3 eV": 2.9, "5 eV": 2.7}, "plasmonic_quality_−ε1/ε2_at_633_nm": 1.6, "colour_CIELAB": {"L*": 87, "a*": 1, "b*": 7, "C*": 7}, "sunlight_absorbed_by_an_opaque_piece_percent": 26, "daylight_through_a_10_nm_film_percent": 54, "width_of_hyperbolic_range_eV": 0.0, "absorption_of_a_small_sphere_in_water_um2_per_um3": {"400 to 700 nm": 54, "700 to 1350 nm": 4.7}, "mean_interband_ε2_from_800_to_2500_nm": 34}, "ground_state": {"method": "r²SCAN", "program": "dft", "energy_above_hull_meV_per_atom": 42, "magnetic_order": "none"}, "notes_on_the_results": {"notes": ["The free electrons' plasma energy is 2.82 eV (2.9 along a, 2.8 along b and 2.8 along c). With the transitions between bands, the lowest plasmon lies at 9.67 eV, where the mean ε₁ rises through zero and ε₂, with the free electrons' part, is 0.24.", "Up to 8 eV, the mean ε₂ of the transitions between bands has local peaks of 3.8 at 3.7 eV and 3.0 at 5.3 eV. It is already over 1 at 0.3 eV, the lowest energy that is looked at, so no onset is given. A clear window, in which it stays under 1 just above the plasmon, is looked for only where the plasmon lies under 5 eV.", "At 633 nm, depending on the polarisation, it reflects 70% along a, 79% along b and 74% along c, a contrast of 9 points.", "Between 0.5 and 5 eV, a small sphere of it in water absorbs with its most prominent peak at 4.16 eV, where its cross-section for each volume is 116 μm² per μm³ and ε is −1.9 + 2.3i for the polarisation that absorbs most. The sphere's plasmon needs ε₁ near −3.5 and a small ε₂."]}, "run_times": {"this_property": ["r²SCAN single point with independent-particle optics (16 atoms, 126 k-points, 63-point k-mesh for the optics, 273 bands, k·p interpolation between the k-points): 2.7 min on 16 vCPUs (Intel Xeon)."]}}